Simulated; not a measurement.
{"formula": "InSbSe3", "space_group": "Cmc2_1", "property": "phonon spectrum", "method": {"name": "harmonic phonons by finite displacements in r²SCAN+rVV10", "program": "Our DFT code for the forces and phonopy 4.13 for the interpolation, with our own scripts for the force constants and sums", "known_error": "In our tests of r²SCAN, 11 of 136 crystals with a measured structure had an imaginary mode, and in 7 crystals whose lowest mode was at 20i to 73i cm⁻¹, VASP's lay within 9 cm⁻¹ of it."}, "notes": ["The force constants are from frozen waves at 6 distinct wavevectors, on a superlattice that is at least 7 Å across.", "The LO–TO splitting is from Born charges and ε∞ found by perturbation theory in our DFT code with r²SCAN.", "The zone's boundary is listed only where a wave doubles the cell.", "The dispersion's lines are in the reciprocal axes of the conventional cell, and run from Γ up to the wave that doubles the primitive cell. A point with * is interpolated, which is least sure for the lowest branches, and can make a real mode imaginary. At ζ = 0 the longitudinal modes have their shift for that direction. On a superlattice under 10 Å across, a low mode with * can be off by half or more, as one was in our test of HfVGe.", "A negative frequency is an imaginary one.", "Wavevectors q are in the reciprocal axes of the conventional cell. After ≡ comes the shortest equivalent one.", "The values leave out spin–orbit coupling."], "caution": "Some of these results are doubtful; see the notes after them.", "structure": {"cell": {"a": 3.953, "b": 19.818, "c": 6.822}, "sites": [["In", "4a", 0, 0.1587, 0], ["Sb", "4a", 0, 0.3515, 0.0042], ["Se", "4a", 0, 0.0749, 0.6716], ["Se", "4a", 0, 0.2541, 0.3499], ["Se", "4a", 0, 0.4169, 0.6603]], "relaxed_in": "r²SCAN+rVV10", "starting_structure": "a calculated one from the Alexandria database"}, "values": {"has_imaginary_modes": true, "most_imaginary_frequency_cm-1": -11, "most_imaginary_at": "q = (1, 0, 0) ≡ (0, 1, 0)", "highest_frequency_cm-1": 225, "optical_frequencies_at_gamma_cm-1": [33, 43, 47, 61, 70, 75, 79, 88, 98, 101, 105, 108, 120, 123, 129, 140, 140, 141, 155, 157, 158, 161, 163, 187, 202, 213, 225], "frequencies_at_zone_boundary_cm-1": {"q = (1, 0, 0) ≡ (0, 1, 0)": [-11, 21, 30, 34, 40, 49, 63, 70, 73, 78, 88, 95, 95, 104, 105, 122, 125, 129, 141, 144, 144, 155, 156, 159, 161, 163, 192, 201, 221, 225], "q = (0, 0, 1/2)": [32, 32, 44, 44, 63, 63, 66, 66, 73, 73, 90, 90, 102, 102, 116, 116, 131, 131, 139, 139, 150, 150, 157, 157, 176, 176, 192, 192, 212, 212], "q = (1, 0, 1/2) ≡ (0, 1, 1/2)": [41, 41, 48, 48, 61, 61, 63, 63, 71, 71, 90, 90, 99, 99, 116, 116, 131, 131, 144, 144, 150, 150, 155, 155, 177, 177, 191, 191, 209, 209], "q = (1/2, 1/2, 1/2)": [46, 46, 59, 59, 71, 71, 75, 75, 88, 88, 99, 99, 110, 110, 122, 122, 126, 126, 137, 137, 158, 158, 168, 168, 173, 173, 186, 186, 204, 204], "q = (1/2, 1/2, 0)": [51, 53, 62, 67, 71, 71, 82, 83, 90, 92, 104, 104, 112, 112, 122, 123, 133, 134, 140, 140, 160, 161, 163, 163, 170, 171, 184, 184, 187, 187]}, "dispersion_cm-1": {"(ζ, 0, 0)": {"ζ = 0": [0, 0, 0, 33, 43, 47, 61, 70, 75, 79, 88, 101, 105, 108, 114, 120, 123, 129, 140, 141, 155, 155, 158, 161, 163, 187, 201, 202, 213, 225], "ζ = 1/2*": [51, 53, 63, 66, 71, 71, 82, 83, 89, 93, 103, 104, 112, 112, 123, 123, 133, 134, 139, 140, 159, 161, 163, 163, 170, 172, 183, 185, 186, 187], "ζ = 1": [-11, 21, 30, 34, 40, 49, 63, 70, 73, 78, 88, 95, 95, 104, 105, 122, 125, 129, 141, 144, 144, 155, 156, 159, 161, 163, 192, 201, 221, 225]}, "(0, ζ, 0)": {"ζ = 0": [0, 0, 0, 33, 43, 47, 61, 70, 75, 79, 88, 98, 101, 105, 108, 120, 124, 130, 140, 140, 141, 157, 158, 159, 161, 163, 187, 205, 221, 225], "ζ = 1/2*": [-8, 14, 21, 33, 42, 48, 62, 70, 74, 79, 87, 96, 99, 105, 106, 121, 125, 129, 141, 141, 142, 156, 157, 159, 161, 163, 189, 203, 221, 225], "ζ = 1": [-11, 21, 30, 34, 40, 49, 63, 70, 73, 78, 88, 95, 95, 104, 105, 122, 125, 129, 141, 144, 144, 155, 156, 159, 161, 163, 192, 201, 221, 225]}, "(0, 0, ζ)": {"ζ = 0": [0, 0, 0, 33, 43, 47, 61, 70, 75, 83, 93, 98, 101, 107, 108, 123, 129, 138, 140, 140, 150, 155, 157, 158, 163, 176, 202, 206, 213, 225], "ζ = 1/4*": [16, 25, 36, 45, 48, 48, 59, 72, 74, 81, 91, 98, 99, 106, 112, 121, 130, 132, 139, 140, 152, 152, 157, 157, 167, 176, 197, 205, 212, 216], "ζ = 1/2": [32, 32, 44, 44, 63, 63, 66, 66, 73, 73, 90, 90, 102, 102, 116, 116, 131, 131, 139, 139, 150, 150, 157, 157, 176, 176, 192, 192, 212, 212]}}, "density_of_states": {"bin_width_cm-1": 20, "percent_of_modes": [0, 4, 9, 14, 9, 12, 13, 12, 12, 9, 4, 0], "percent_imaginary": "<0.1"}, "mean_frequency_cm-1": null, "zero_point_energy_meV_per_atom": null, "vibrational_entropy_J_per_K_mol_atoms": null, "isochoric_heat_capacity_J_per_K_mol_atoms": null}, "ground_state": {"method": "r²SCAN+rVV10", "program": "our DFT code", "energy_above_hull_meV_per_atom": 22, "magnetic_order": "none"}, "notes_on_the_results": {"notes": ["There are imaginary modes at 1 of the 6 wavevectors that were calculated. The lowest calculated mode is 11i cm⁻¹ at the zone-boundary point q = (1, 0, 0) ≡ (0, 1, 0). It has 51% of its kinetic energy on Se, 26% on Sb and 23% on In, and moves the atoms mostly along c. So the crystal would probably distort at 0 K, unless zero-point motion prevents it. Heat can make such a structure stable, which harmonic phonons can't show.", "The optical frequencies at Γ are without the shift of the longitudinal modes, which takes none above the highest.", "The sums over the modes don't count as values, since they need every mode to be real. With every imaginary mode taken as a real one of the same size, the sums over the zone give a mean frequency of 119 cm⁻¹, a zero-point energy of 22.2 meV per atom, and at 298 K an entropy of 41.9 and a heat capacity of 24.2 J/(K·mol of atoms).", "The remaining notes are on the crystal's structure and ground state.", "The crystal lies 22 meV per atom above another structure of this formula, one from the Materials Project in space group Pnma.", "In r²SCAN+rVV10, a gap as narrow as this crystal's is often half the real one, or less."]}, "run_times": {"this_property": ["Our DFT code, r²SCAN+rVV10 single point, 81 runs: from 23 s (10 atoms, 256 k-points) to 95 s (20 atoms, 128 k-points) on 16 vCPUs (AMD EPYC), summing to 75 min.", "Our DFT code, r²SCAN DFPT permittivity and Born charges with their ground state (10 atoms, 135 k-points, further k-points of its own for the field's response): 67 s on 16 vCPUs (AMD EPYC).", "phonopy, phonon spectrum and thermal properties from given force constants (10 atoms): 2 s on 4 vCPUs (Intel Xeon).", "phonopy, phonon density of states from given force constants (10 atoms): 2 s on 4 vCPUs (Intel Xeon).", "phonopy, phonon dispersion from given force constants (10 atoms): 1 s on 4 vCPUs (Intel Xeon).", "Together these used 20 vCPU-hours."]}}